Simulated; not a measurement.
{"formula": "TlAlSiO4", "space_group": "Pnma", "property": "point defect", "of": {"defect": "interstitial H"}, "method": {"name": "r²SCAN supercell at one k-point, searched from several starting structures in PBEsol, corrected for its size, and set against HSE06's band edges", "program": "VASP 6.6.1, with our DFT code for the band edges and the permittivity, and pydefect 0.10.1 for the correction", "known_error": "Hydrogen's levels were 0.07 eV from measured ones on average in eight semiconductors, though in wide gaps it came out deep where a shallow state is also seen; formation energies were 0.5 eV off for Schottky and Frenkel pairs, nearly all in halides, and a like calculation of neutral oxygen vacancies was 0.8 eV off."}, "notes": ["Charges from +1 to −1 were calculated, in a supercell of 56 atoms whose images lie 9.8 Å apart. There, at one mean-value k-point, away from Γ, VASP relaxed eleven defect structures with PBEsol, and then, with r²SCAN, the best at each charge that the defect held. A relaxation stops, often at its first step in the second functional, once it is predicted to gain under 4 meV more in the first or 8 meV in the second, and that gain is counted. One that runs out of steps may have up to 50 meV left. The size correction (after Kumagai and Oba) uses a static permittivity of 10 to 23 by axis.", "Only its likeliest places were calculated, so a lower one may have been missed. Only the nearest neighbours are listed, so longer bonds may be left out. In such a compound of Tl, HSE06's gap may be too wide as well as too narrow, and the levels' depths err with it. The edges' error also passes into the formation energies of charged states, and of those with a shallow or localised carrier.", "The remaining notes are on the crystal's structure and ground state.", "The gap in r²SCAN is typically 20 to 30% too narrow, by our tests.", "With spin–orbit coupling a gap in r²SCAN is usually too narrow, so it needn't be nearer the real one than the gap without."], "caution": "Some of these results are doubtful; see the notes after them.", "values": {"host_band_gap_eV": 4.82, "stable_charges": [1, -1], "transition_levels": [{"charges": "+1/-1", "above_valence_band_eV": 4.0, "below_conduction_band_eV": 0.83}], "formation_energy_with_fermi_level_at_valence_band_top_eV": {"+1": -2.23, "-1": 5.76}, "formation_energy_with_fermi_level_in_mid_gap_eV": 0.19, "growth_for_these_energies": {"favours_the_defect": "most", "chemical_potentials_from_elements_at_0_K_eV": {"H": -0.71}, "in_equilibrium_with": ["H₂ gas at 1000 K and 1 bar"]}}, "structure": {"cell": {"a": 8.198, "b": 5.408, "c": 9.51}, "sites": [["Tl", "4c", 0.009, 0.25, 0.1834], ["Al", "4c", 0.3079, 0.25, 0.9124], ["Si", "4c", 0.2087, 0.25, 0.5731], ["O", "4c", 0.0148, 0.25, 0.562], ["O", "4c", 0.269, 0.25, 0.734], ["O", "8d", 0.2146, 0.5075, 0.9932]], "relaxed_in": "r²SCAN", "starting_structure": "a measured one from the Crystallography Open Database"}, "ground_state": {"method": "r²SCAN", "program": "our DFT code", "energy_above_hull_meV_per_atom": 0, "magnetic_order": "none"}, "notes_on_the_results": {"notes": ["Aligned by the mean electrostatic potential, HSE06's valence-band top lies 0.66 eV below r²SCAN's, and its conduction-band bottom 0.21 eV above r²SCAN's, whose gap is 3.95 eV with the supercell's settings. These values leave out spin–orbit coupling, which narrows the ground state's gap by 0.22 eV. Unless it is said below, a deep level stays put while those edges move, so its depth changes by that edge's shift.", "The level (+1/−1) takes more than one electron at once (negative U), and there the charge 0 lies 0.79 eV higher by a hydrogen-like estimate.", "At a charge of +1, it has 2 O at 1.16 to 1.27 Å. At a charge of −1, it has 2 Tl at 2.06 Å.", "At a charge of −1 at least one starting structure didn't settle, or rearranged the whole cell, and is left out.", "H₂ is taken as no richer than at 1000 K and 1 bar, and all else is at 0 K. Steam and hydrogen's other gaseous compounds are counted only as solids at 0 K, so in a crystal that hydrogen reduces easily the true formation energy is higher. With the Fermi level less than 2.23 eV above the valence-band top its energy is below zero, so it would form until it had pushed the Fermi level back.", "The remaining notes are on the crystal's structure and ground state.", "The crystal's relaxation began in space group P2_1/c with 28 atoms in the primitive cell, and ended within 0.03 Å of the higher symmetry of space group Pnma.", "Learned potentials relaxed some other structures of this formula and put them higher, and DFT didn't calculate them, so one may still be lower."]}, "run_times": {"this_property": ["Our DFT code, r²SCAN single point (28 atoms, 24 k-points): 19 s on 4 vCPUs (Intel Xeon).", "Our DFT code, r²SCAN single point (28 atoms, 90 k-points): 19 s on 16 vCPUs (Intel Xeon).", "Our DFT code, HSE06 single point (28 atoms, 18 k-points): 2.0 min on 16 vCPUs (Intel Xeon).", "Our DFT code, r²SCAN single point with band energies (28 atoms, 54 k-points, bands at 4 k-points): 13 s on 16 vCPUs (Intel Xeon).", "Our DFT code, r²SCAN DFPT Γ-point phonons, permittivity and Born charges with their ground state (28 atoms, 24 k-points, further k-points of its own for the field's response): 62 s on 16 vCPUs (AMD EPYC).", "pydefect, finite-size charge corrections, 11 runs: 2 to 3 s each on 4 vCPUs, summing to 26 s.", "Its runs, timed or not, include those on the perfect crystal, and any on an element, but not those behind its hull of competing phases."]}}